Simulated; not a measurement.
{"formula": "InAlP2S8", "space_group": "P222", "property": "electronic permittivity and Born charges", "method": {"name": "HSE06 perturbation theory, with the ions held, on the structure from r²SCAN+rVV10", "program": "dft", "known_error": "In our tests of HSE06 on 19 crystals without moments, the electronic permittivity was typically 2% from the measured one, and at worst 35% too low."}, "notes": ["The indices and the reflectance, at normal incidence, hold well below the gap and above the vibrations, and the polarisability is by Clausius and Mossotti's relation. A single permittivity is a mean over directions, and the single index and the reflectance follow from the mean electronic permittivity. The principal indices are listed lowest first, and the birefringence is their spread.", "Tensors have x along a and y in the plane of a and b, and a Born tensor is that of the atom at its site's listed position, with a row for each direction of the field. An element's sites are numbered in the structure's order.", "The structure's stability wasn't tested in HSE06.", "The remaining notes are on the crystal's structure and ground state.", "The gap in r²SCAN+rVV10 is typically 20 to 30% too narrow, by our tests."], "caution": "The crystal's structure or ground state is in some doubt; see the notes after the results.", "structure": {"cell": {"a": 5.658, "b": 6.095, "c": 9.413}, "sites": [["In", "1a", 0, 0, 0], ["Al", "1g", 0, 0.5, 0.5], ["P", "1c", 0, 0.5, 0], ["P", "1h", 0.5, 0.5, 0.5], ["S", "4u", 0.2125, 0.2977, 0.122], ["S", "4u", 0.276, 0.3012, 0.6146]], "relaxed_in": "r²SCAN+rVV10", "starting_structure": "a calculated one, made by putting other elements into a structure from the Materials Project or the Crystallography Open Database and relaxing it with the learned potential PET-OMat"}, "values": {"electronic_permittivity": 3.76, "refractive_index": 1.94, "principal_refractive_indices": [1.869, 1.952, 1.991], "birefringence": 0.122, "reflectance_below_the_gap": 0.102, "electronic_polarisability_Å3_per_formula_unit": 37.1, "electronic_permittivity_tensor": [[3.81, 0, 0], [0, 3.96, 0], [0, 0, 3.49]], "born_charges_e": [{"site": "In", "mean": 2.44, "tensor": [[1.37, 0, 0], [0, 4.47, 0], [0, 0, 1.5]]}, {"site": "Al", "mean": 2.12, "tensor": [[3.82, 0, 0], [0, 0.91, 0], [0, 0, 1.62]]}, {"site": "P1", "mean": 2.31, "tensor": [[1.42, 0, 0], [0, 3.84, 0], [0, 0, 1.66]]}, {"site": "P2", "mean": 2.35, "tensor": [[4.03, 0, 0], [0, 1.31, 0], [0, 0, 1.7]]}, {"site": "S1", "mean": -1.17, "tensor": [[-0.72, 0.12, -0.25], [0.32, -2.0, 0.32], [-0.32, 0.08, -0.8]]}, {"site": "S2", "mean": -1.13, "tensor": [[-1.94, -0.15, 0.15], [-0.14, -0.63, 0.27], [0.12, 0.41, -0.82]]}]}, "ground_state": {"method": "r²SCAN+rVV10", "program": "dft", "energy_above_hull_meV_per_atom": 67, "magnetic_order": "none"}, "notes_on_the_results": {"notes": ["The remaining notes are on the crystal's structure and ground state.", "In a separate calculation of its elastic constants at 0 K, a strain lowered the structure's energy, so it came out mechanically unstable. These values are for it undistorted."]}, "run_times": {"this_property": ["HSE06 single point (12 atoms, 18 k-points): 11 s on 16 vCPUs (AMD EPYC).", "HSE06 DFPT permittivity and Born charges with their ground state (12 atoms, 18 k-points, further k-points of its own for the field's response): 59 s on 16 vCPUs (AMD EPYC).", "Together these used 19 vCPU-minutes."]}}